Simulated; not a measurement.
{"formula": "CaMg2Ti2O7", "space_group": "Cmc2_1", "property": "spontaneous polarisation and its reversal", "method": {"name": "r²SCAN, by the Berry phase along a path from a relaxed non-polar structure, at 0 K", "program": "The DFT code, with our own scripts for that structure, the path, the branch and the barrier", "known_error": "In our tests on 22 ferroelectric phases, the polarisation at 0 K was typically 28% from the one measured at finite temperature and usually too high, by half or more in all five with barriers under 5 meV per atom. At worst it was 6.6 times the measured one in SrBi₂Ta₂O₉ and 3.5 times in Sn₂P₂S₆, or 1.9 and 2.3 times other published values, which we took up only after seeing those misses. No measurement tests the barrier or the field."}, "notes": ["The polarisation is the change from the reference, a non-polar structure halfway to the reversed crystal, on the one branch that the Berry phase follows over 7 points of a path from there to the crystal, which are interpolated and not relaxed. It is the charge that this route carries, and one that moves other atoms, or turns whole molecules, can give another size or the opposite sign.", "The reference was relaxed with its symmetry held, and is given with its own axes, origin and order of sites.", "The reference is the top of the path. Another route could be easier.", "The ideal field comes from the path's steepest slope of the energy against the polarisation, with the whole crystal turning over at once. Real crystals switch at far lower fields, by moving the walls between domains, if they don't break down first.", "Of two far references that were found, DFT was given only the one that a learned potential, PET-OMat, chose after relaxing each itself. No value here is the potential's.", "References were sought only in the crystal's primitive cell. An antipolar order that needs a larger cell wasn't tried, and could lie far lower, even below the crystal.", "The remaining notes are on the crystal's structure and ground state.", "In a wide-gap oxide of Ti, V, Nb, Ta, Mo or W, the gap in r²SCAN is typically 0 to 15% below the measured edge of absorption, by our tests."], "caution": "Some of these results are doubtful; see the notes after them.", "structure": {"cell": {"a": 17.934, "b": 5.277, "c": 5.393}, "sites": [["Ca", "4a", 0, 0.2367, 0], ["Mg", "8b", 0.1943, 0.2155, 0.114], ["Ti", "8b", 0.109, 0.2531, 0.5596], ["O", "4a", 0, 0.329, 0.5679], ["O", "8b", 0.0895, 0.0548, 0.2451], ["O", "8b", 0.1279, 0.4316, 0.8657], ["O", "8b", 0.2092, 0.1479, 0.4969]], "relaxed_in": "r²SCAN", "starting_structure": "a calculated one from the Open Quantum Materials Database"}, "values": {"spontaneous_polarisation_μC_per_cm2": 27.2, "switching_barrier_upper_bound_meV_per_atom": 63.0, "polar_well_depth_upper_bound_meV_per_atom": 63.0, "ideal_switching_field_upper_bound_MV_per_cm": 56.3, "its_components_along_the_axes_μC_per_cm2": {"c": 27.2}, "quanta_between_branches_μC_per_cm2": {"c": 33.9}, "shifts_along_the_polarisation_Å": {"Ca": -0.22, "Mg": 0.4, "Ti": 0.1, "O1": 0.15, "O2": -0.24, "O3": 0.41, "O4": -0.24}, "reference_band_gap_eV": 2.5, "reference_energy_above_the_crystal_meV_per_atom": 63.0, "reference_structure": {"space_group": "Cmcm", "cell": {"a": 18.084, "b": 5.309, "c": 5.434}, "sites": [["Ca", "4c", 0, 0.2347, 0.25], ["Mg", "8g", 0.1938, 0.2613, 0.25], ["Ti", "8g", 0.1084, 0.7583, 0.25], ["O", "4c", 0, 0.6587, 0.25], ["O", "8e", 0.0823, 0, 0], ["O", "8e", 0.3648, 0, 0], ["O", "8g", 0.2054, 0.8864, 0.25]]}}, "ground_state": {"method": "r²SCAN", "program": "dft", "energy_above_hull_meV_per_atom": 51, "magnetic_order": "none"}, "notes_on_the_results": {"notes": ["The shifts of the crystal's sites run from the reference to the crystal, and are measured from the mean of the O atoms. The largest shift in any direction is 0.56 Å, of O.", "The path has a gap at every point that was calculated.", "Another reference, in space group Cmce, lies 103 meV per atom above the crystal. Its unrelaxed path's barrier is 103 meV per atom. It gives the same polarisation.", "The search went on to far references, which take a large shear, or a shift of over 1.2 Å for some atom or 0.56 Å as a root mean square. Their paths' values are printed only for comparison, since a real crystal may well not switch by so long a route.", "A far one, in space group C2/c, lies 69.9 meV per atom above the crystal. Its unrelaxed path's barrier is 260 meV per atom, and it carries 74.4 μC/cm²."]}, "run_times": {"this_property": ["r²SCAN relaxation, 4 runs (24 atoms, 36 k-points): from 8 s (2 steps) to 14 s (10 steps) on 16 vCPUs (AMD EPYC), summing to 46 s.", "r²SCAN single point, 3 runs (24 atoms): from 9 s to 12 s (both of those: 189 k-points) on 16 vCPUs (AMD EPYC), summing to 32 s.", "r²SCAN single point with band energies, 3 runs (24 atoms, 36 k-points): from 11 s (bands at 73 k-points) to 13 s (bands at 72 k-points) on 16 vCPUs (AMD EPYC), summing to 35 s.", "r²SCAN single point with band energies, 3 runs (24 atoms, 36 k-points): from 13 s (bands at 15 k-points) to 20 s (bands at 17 k-points) on 4 vCPUs (AMD EPYC), summing to 47 s.", "r²SCAN single point with Berry-phase polarisation, 13 runs (24 atoms, 5×5×5 k-mesh): 19 to 34 s each on 4 vCPUs (AMD EPYC), summing to 5.6 min.", "r²SCAN single point with Berry-phase polarisation, 10 runs (24 atoms, 5×5×5 k-mesh): 10 to 16 s each on 16 vCPUs (AMD EPYC), summing to 2.3 min.", "The learned potential PET-OMat, screening of polarisation-switching paths (24 atoms, 2 paths): 20 s on 4 vCPUs (AMD EPYC).", "Together these used 93 vCPU-minutes."]}}